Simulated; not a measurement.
{"formula": "K5FeO4", "space_group": "Pbca", "property": "electric field gradients and quadrupole couplings", "method": {"name": "r²SCAN+U (U = 2.5 eV on Fe)", "program": "dft", "known_error": "In our tests on 74 crystals, none a known magnet or with a U, 83 quadrupole couplings lay typically 10% from the measured ones, but small ones can be far off, and in four salts with nearly degenerate d orbitals Fe's Mössbauer splittings were mostly 1.6 to 3 times too large."}, "notes": ["The gradients are for atoms at rest. Vzz is the tensor's principal value of largest size. A coupling is the size of eQVzz/h, for the isotope's tabulated quadrupole moment Q (Stone, IAEA, INDC(NDS)-0833, 2021). A site's number counts its element's sites in the structure's order.", "The gradients are those of the magnetic state, whose order, uneven filling of the orbitals or slight distortion can give a site a gradient or an asymmetry that the structure's symmetry forbids. Where it makes a site's atoms differ, the largest is given. An NQR line leaves out the hyperfine field of that order, which would split it.", "The remaining notes are on the crystal's structure and ground state.", "In our tests on oxides, the gap in r²SCAN with a U missed measured ones by 0.5 eV on average, and was about as often too wide as too narrow.", "r²SCAN+U can choose the wrong magnetic order, or give one to a crystal that really has none."], "caution": "Some of these results are doubtful; see the notes after them.", "structure": {"cell": {"a": 6.683, "b": 20.321, "c": 11.23}, "sites": [["K", "8c", 0.0758, 0.1332, 0.2033], ["K", "8c", 0.0764, 0.0016, 0.648], ["K", "8c", 0.0844, 0.0661, 0.9347], ["K", "8c", 0.1086, 0.6751, 0.8305], ["K", "8c", 0.1155, 0.7469, 0.0898], ["Fe", "8c", 0.1791, 0.1245, 0.4648], ["O", "8c", 0.1046, 0.6172, 0.0459], ["O", "8c", 0.2039, 0.5513, 0.3847], ["O", "8c", 0.239, 0.7038, 0.3848], ["O", "8c", 0.2464, 0.6275, 0.6294]], "relaxed_in": "r²SCAN+U (U = 2.5 eV on Fe)", "starting_structure": "a calculated one from the Materials Project"}, "values": {"sites": {"K1": {"Vzz_1e21_V_per_m2": -3.35, "asymmetry": 0.57, "Vzz_axis": "at 32° to its shortest bond (to O)", "isotope": "39K", "quadrupole_coupling_size_MHz": 4.88, "highest_NQR_line_MHz": 2.57}, "K2": {"Vzz_1e21_V_per_m2": -4.29, "asymmetry": 0.38, "Vzz_axis": "towards a neighbouring O", "isotope": "39K", "quadrupole_coupling_size_MHz": 6.26, "highest_NQR_line_MHz": 3.2}, "K3": {"Vzz_1e21_V_per_m2": -4.64, "asymmetry": 0.9, "Vzz_axis": "towards a neighbouring O", "isotope": "39K", "quadrupole_coupling_size_MHz": 6.77, "highest_NQR_line_MHz": 3.82}, "K4": {"Vzz_1e21_V_per_m2": 4.79, "asymmetry": 0.2, "Vzz_axis": "at 81° to its shortest bond (to O)", "isotope": "39K", "quadrupole_coupling_size_MHz": 6.99, "highest_NQR_line_MHz": 3.52}, "K5": {"Vzz_1e21_V_per_m2": -5.8, "asymmetry": 0.41, "Vzz_axis": "at 51° to its shortest bond (to O)", "isotope": "39K", "quadrupole_coupling_size_MHz": 8.46, "highest_NQR_line_MHz": 4.35}, "Fe": {"Vzz_1e21_V_per_m2": -0.76, "asymmetry": 0.27}, "O1": {"Vzz_1e21_V_per_m2": 2.61, "asymmetry": 0.33, "isotope": "17O", "quadrupole_coupling_size_MHz": 1.62, "highest_NQR_line_MHz": 0.475}, "O2": {"Vzz_1e21_V_per_m2": 2.84, "asymmetry": 0.32, "isotope": "17O", "quadrupole_coupling_size_MHz": 1.76, "highest_NQR_line_MHz": 0.517}, "O3": {"Vzz_1e21_V_per_m2": 3.02, "asymmetry": 0.32, "isotope": "17O", "quadrupole_coupling_size_MHz": 1.87, "highest_NQR_line_MHz": 0.549}, "O4": {"Vzz_1e21_V_per_m2": 2.94, "asymmetry": 0.25, "isotope": "17O", "quadrupole_coupling_size_MHz": 1.82, "highest_NQR_line_MHz": 0.54}}}, "ground_state": {"method": "r²SCAN+U", "program": "dft", "energy_above_hull_meV_per_atom": 0, "magnetic_order": "antiferromagnetic", "kind_of_order_is_decided_in_this_method": false}, "notes_on_the_results": {"notes": ["Where the asymmetry is near 1, Vzz's sign and axis say little.", "The remaining notes are on the crystal's structure and ground state.", "The magnetic order is undecided, since the lowest states are too close to rank with confidence."]}, "run_times": {"this_property": ["r²SCAN+U single point with electric field gradients (80 atoms, 30 k-points, spin-polarised): 8.3 min on 16 vCPUs (AMD EPYC)."]}}